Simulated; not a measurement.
{"formula": "Ba4SnSb4", "space_group": "P4_2/nmc", "property": "Bader charges", "method": {"name": "r²SCAN+rVV10, with Bader's analysis of the density", "program": "our DFT code", "known_error": "In our tests on over 100 crystals, our DFT code's and VASP's mean charges of an element differed by 0.01 e in the median, and by about 0.3 e at most, in perchlorates, where our DFT code's match a calculation with all the electrons."}, "notes": ["A Bader charge is not an oxidation state: in a salt it's usually smaller, and in an alloy it also counts how the atoms share the space.", "Our own script averages the atoms' charges, and gives any maximum of the density on a bond between two like atoms of a non-metal or metalloid to those atoms.", "The values leave out spin–orbit coupling.", "The remaining notes are on the crystal's structure and ground state.", "With spin–orbit coupling a gap in r²SCAN+rVV10 is usually too narrow, so it needn't be nearer the real one than the gap without."], "caution": "The crystal's structure or ground state is in some doubt; see the notes after the results.", "structure": {"origin_choice": 2, "cell": {"a": 10.052, "c": 7.316}, "sites": [["Ba", "8g", 0.25, 0.0156, 0.5587], ["Sn", "2a", 0.75, 0.25, 0.75], ["Sb", "8g", 0.25, 0.5144, 0.0378]], "relaxed_in": "r²SCAN+rVV10", "starting_structure": "a calculated one from the Alexandria database"}, "values": {"mean_charges_e": {"Ba": 1.33, "Sn": 0.13, "Sb": -1.36}, "mean_basin_volumes_Å3": {"Ba": 31.4, "Sn": 25.4, "Sb": 54.7}}, "ground_state": {"method": "r²SCAN+rVV10", "program": "our DFT code", "energy_above_hull_meV_per_atom": 16, "magnetic_order": "none"}, "notes_on_the_results": {"notes": ["The remaining notes are on the crystal's structure and ground state.", "In r²SCAN+rVV10, a gap as narrow as this crystal's is often half the real one, or less."]}, "run_times": {"this_property": ["Our DFT code, r²SCAN+rVV10 single point with Bader charges (18 atoms, 54 k-points): 61 s on 4 vCPUs (AMD EPYC)."]}}